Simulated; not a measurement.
{"formula": "Yb4Mn2Sn5", "space_group": "C2/m", "property": "electric field gradients and quadrupole couplings", "method": {"name": "r²SCAN", "program": "dft", "known_error": "In our tests on 74 crystals, none a known magnet or with a U, 83 quadrupole couplings lay typically 10% from the measured ones, but small ones can be far off, and in four salts with nearly degenerate d orbitals Fe's Mössbauer splittings were mostly 1.6 to 3 times too large."}, "notes": ["The gradients are for atoms at rest. Vzz is the tensor's principal value of largest size. A coupling is the size of eQVzz/h, for the isotope's tabulated quadrupole moment Q (Stone, IAEA, INDC(NDS)-0833, 2021). A site's number counts its element's sites in the structure's order.", "Spin–orbit coupling is left out, which can move the gradients at and beside Yb and Sn. In our tests it moved some heavy elements' by next to nothing, and Bi's in Bi₂Se₃ by over half.", "The gradients are those of the magnetic state, whose order, uneven filling of the orbitals or slight distortion can give a site a gradient or an asymmetry that the structure's symmetry forbids. Where it makes a site's atoms differ, the largest is given. An NQR line leaves out the hyperfine field of that order, which would split it.", "The remaining notes are on the crystal's structure and ground state.", "r²SCAN binds trivalent Yb too weakly, by about 0.6 eV for each Yb atom beyond its usual error, and divalent YbCl₂ by 0.4, in our tests against measurement. It also puts Yb's filled 4f levels too high, which narrows the gap of a compound of divalent Yb or closes it.", "r²SCAN can give a metal moments that are too large, or that the real one lacks, and can choose the wrong order."], "caution": "Some of these results are doubtful; see the notes after them.", "structure": {"cell": {"a": 16.74, "b": 4.538, "c": 7.612, "beta": 105.87}, "sites": [["Yb", "4i", 0.352, 0, 0.0677], ["Yb", "4i", 0.423, 0, 0.6432], ["Mn", "4i", 0.2245, 0, 0.6064], ["Sn", "2a", 0, 0, 0], ["Sn", "4i", 0.0685, 0, 0.6577], ["Sn", "4i", 0.1941, 0, 0.2317]], "relaxed_in": "r²SCAN", "starting_structure": "a calculated one from the Materials Project"}, "values": {"sites": {"Yb1": {"Vzz_1e21_V_per_m2": null}, "Yb2": {"Vzz_1e21_V_per_m2": null}, "Mn": {"Vzz_1e21_V_per_m2": 1.09, "asymmetry": 0.65, "Vzz_axis": "at 24° to its shortest bond (to Sn)", "isotope": "55Mn", "quadrupole_coupling_size_MHz": 8.73, "highest_NQR_line_MHz": 2.45}, "Sn1": {"Vzz_1e21_V_per_m2": -22.4, "asymmetry": 0.1}, "Sn2": {"Vzz_1e21_V_per_m2": -13.8, "asymmetry": 0.81}, "Sn3": {"Vzz_1e21_V_per_m2": 14.7, "asymmetry": 0.07}}}, "ground_state": {"method": "r²SCAN", "program": "dft", "energy_above_hull_meV_per_atom": 0, "magnetic_order": "antiferromagnetic"}, "notes_on_the_results": {"notes": ["In 10²¹ V/m², Vzz comes out as +7.0 (asymmetry 0.77) at Yb1 and +7.96 (asymmetry 0.68) at Yb2. That isn't given as a value, since the f shell may be partly filled, and this calculation can't be relied on for which of its orbitals are filled.", "By Löwdin's projections, Mn's d orbitals hold 5.48 electrons, and dxy + dx²−y² − (dxz + dyz)/2 − dz² is +0.04, with z along the axis of Vzz. These counts move charge from anions to cations, so they compare only between sites with like neighbours, and to about 0.03 electron. A positive imbalance makes Vzz more positive, but uneven p orbitals, which aren't counted, often outweigh it.", "At Sn1, Sn2 and Sn3, a coarser mesh of k-points may change the gradient by up to a quarter, or by 0.04 × 10²¹ V/m² where it is small.", "Where the asymmetry is near 1, Vzz's sign and axis say little.", "The remaining notes are on the crystal's structure and ground state.", "Spin–orbit coupling takes the ground state's density of states at the Fermi level from 0.72 to 2.74 per eV per atom. So large a change may come from a sharp peak, and is then unreliable."]}, "run_times": {"this_property": ["r²SCAN single point with electric field gradients, 2 runs (11 atoms, spin-polarised): 4.0 min (405 k-points) and 7.5 min (756 k-points) on 16 vCPUs (AMD EPYC).", "r²SCAN single point (11 atoms, 405 k-points, spin-polarised): 5.2 min on 16 vCPUs (AMD EPYC).", "Together these used 4.5 vCPU-hours."]}}